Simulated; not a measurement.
{"formula": "CdZnSi2As4", "space_group": "I-4", "property": "vacancy", "of": {"defect": "Zn vacancy", "charge": 0}, "method": {"name": "r²SCAN supercell, relaxed in a fixed cell", "program": "dft", "known_error": "In 25 pure metals the vacancy's energy was 0.3 eV from the measured one on average and up to 1.1 eV off, and five vacancies other than O's in compounds with a gap were 0.2 to 1.1 eV too low; no alloy or metallic compound was checked, and of magnetic compounds only two oxides, whose O vacancies were 0.3 and 0.9 eV too high."}, "notes": ["It is in a supercell of 64 atoms that repeats every 11.5 Å.", "In the compound the chemical potential of Zn is at most its element's, and wherever it is lower, the vacancy costs less by as much.", "This functional tends to spread holes that may really be localised, with a distortion and a deep level, and no starting structure was made to localise a single one.", "Only the neutral defect was calculated, though in a crystal with a gap a charged one may cost less.", "The remaining notes are on the crystal's structure and ground state.", "The gap in r²SCAN is typically 20 to 30% too narrow, by our tests."], "caution": "Some of these results are doubtful; see the notes after them.", "structure": {"cell": {"a": 5.754, "c": 10.965}, "sites": [["Cd", "2a", 0, 0, 0], ["Zn", "2c", 0, 0.5, 0.25], ["Si", "2b", 0, 0, 0.5], ["Si", "2d", 0, 0.5, 0.75], ["As", "8g", 0.2232, 0.2391, 0.63]], "relaxed_in": "r²SCAN", "starting_structure": "a calculated one from the Open Quantum Materials Database"}, "values": {"formation_energy_with_its_atom_put_in_its_element_eV": 2.51, "the_same_with_no_atom_moved_eV": 2.9, "element_as": "hcp Zn (space group P6_3/mmc)", "change_of_net_moment_muB": 0.0}, "ground_state": {"method": "r²SCAN", "program": "dft", "energy_above_hull_meV_per_atom": 12, "magnetic_order": "none"}, "notes_on_the_results": {"notes": ["Relaxing moves the nearest atoms: 4 As by 0.20 Å inwards.", "The crystal's gap in r²SCAN is 1.30 eV, and the vacancy leaves 2.0 holes in the valence band or near it. Electrons or holes crowd the band of so small a cell, and an estimate of that, 0.12 eV, has been taken off the energy. Even so, the vacancy's energy can lie 0.5 eV from a lone one's.", "A learned potential (PET-OMat) gave DFT its first guess, and found no other low minimum by pushing the atoms around this vacancy. Two further starting structures for DFT had a new bond between two of the vacancy's anions. Those gave no clearly lower form."]}, "run_times": {"this_property": ["The learned potential PET-OMat, relaxations of a supercell with a vacancy (63 atoms, 1 defect position): 30 s on 16 vCPUs (Intel Xeon).", "r²SCAN relaxation in a fixed cell, 4 runs (9 k-points): from 32 s (64 atoms, 4 steps) to 79 s (63 atoms, 8 steps) on 16 vCPUs (AMD EPYC), summing to 3.6 min.", "r²SCAN single point, 8 runs (63 atoms): from 21 s (16 k-points) to 72 s (9 k-points, spin-polarised) on 16 vCPUs (AMD EPYC), summing to 6.4 min.", "r²SCAN single point, 2 runs (8 atoms): 13 s (72 k-points) and 18 s (128 k-points) on 4 vCPUs (Intel Xeon).", "Together these used 2.9 vCPU-hours.", "Its runs, timed or not, include those on the perfect crystal, but not any shared ones behind its element's energy."]}}